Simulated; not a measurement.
{"formula": "C5H4N4S", "space_group": "Ibam", "property": "band gap", "method": {"name": "HSE06, without phonons or spin–orbit coupling, but for the values that name the coupling", "program": "dft", "known_error": ""}, "notes": ["Coordinates of k are in the reciprocal axes of the conventional cell."], "structure": {"cell": {"a": 13.176, "b": 14.469, "c": 6.338}, "sites": [["C", "8j", 0.1247, 0.1826, 0], ["C", "8j", 0.154, 0.0317, 0], ["C", "8j", 0.1996, 0.634, 0], ["C", "8j", 0.2005, 0.4532, 0], ["C", "8j", 0.2403, 0.5434, 0], ["H", "8j", 0.0664, 0.9088, 0], ["H", "8j", 0.0755, 0.2425, 0], ["H", "8j", 0.1219, 0.4316, 0], ["H", "8j", 0.2487, 0.2692, 0], ["N", "8j", 0.0835, 0.1002, 0], ["N", "8j", 0.1363, 0.9402, 0], ["N", "8j", 0.2252, 0.2004, 0], ["N", "8j", 0.2249, 0.8918, 0], ["S", "8j", 0.078, 0.6632, 0]], "relaxed_in": "r²SCAN+rVV10", "starting_structure": "a measured one from the Crystallography Open Database"}, "values": {"band_gap_eV": 3.1, "gap_type": "indirect, but nearly direct", "valence_top_at": "Γ", "conduction_bottom_at": "zone-boundary point k = (0, 1, 0)", "least_direct_gap_eV": 3.12, "least_direct_gap_at": "zone-boundary point k = (0, 1, 0)", "band_gap_with_spin_orbit_eV": 3.1}, "ground_state": {"method": "r²SCAN+rVV10", "program": "dft", "energy_above_hull_meV_per_atom": 192, "band_gap_eV": 2.41, "magnetic_order": "none"}, "notes_on_the_results": {"notes": ["Spin–orbit coupling doesn't change the gap in r²SCAN on this structure, and so is taken not to change HSE06's."]}, "run_times": {"this_property": ["HSE06 single point with band energies (56 atoms, 24 k-points, bands at 3 k-points): 29 s on 32 vCPUs (AMD EPYC).", "r²SCAN single point, 2 runs (56 atoms): 7 s (24 k-points) and 11 s (81 k-points) on 16 vCPUs (AMD EPYC).", "r²SCAN single point with band energies, 2 runs (56 atoms, 24 k-points): 8 s (bands at 13 k-points) and 16 s (bands at 59 k-points) on 16 vCPUs (AMD EPYC).", "r²SCAN+SOC single point with band energies (56 atoms, 24 k-points, with a search for the band edges over many further k-points): 30 s on 16 vCPUs (AMD EPYC).", "Together these used 35 vCPU-minutes.", "Of these, the runs added for a study of the band edges with spin–orbit coupling (methods run: r²SCAN, r²SCAN+SOC) used 19 vCPU-minutes.", "A calculation may also rest on runs that weren't added for it."]}}